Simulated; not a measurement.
{"formula": "LiAl(PO4)(OH)", "space_group": "P-1", "property": "infrared spectrum", "method": {"name": "r²SCAN, from the harmonic vibrations at Γ and the Born charges", "program": "dft", "known_error": "In our tests of r²SCAN on 200 measured infrared and Raman lines of 41 crystals, half of the frequencies were within 1.6% and nine in ten within 7%, soft ones worst, but no intensity was compared with a measurement."}, "notes": ["By symmetry, the optical modes are 24Ag, seen in Raman spectra alone; and 27Au, seen in infrared spectra alone.", "Only a few kinds of bond are examined in naming a mode's motion, so it may also stretch others.", "The lines are at their harmonic, transverse frequencies. Stability away from Γ wasn't calculated. Intensities are areas, averaged over directions and for a mole of the formula as it's written. A relative one has the largest as 100, and is null where symmetry forbids the line. Only the main shares of the kinetic energy are given.", "Harmonic stretches of bonds to H lie several per cent above the real ones.", "The remaining notes are on the crystal's structure and ground state.", "The gap in r²SCAN is typically 20 to 30% too narrow, by our tests."], "caution": "Some of these results are doubtful; see the notes after them.", "structure": {"cell": {"a": 5.032, "b": 5.192, "c": 7.037, "alpha": 106.55, "beta": 109.33, "gamma": 97.93}, "sites": [["Li", "2i", 0.2508, 0.6088, 0.1837], ["Al", "1a", 0, 0, 0], ["Al", "1b", 0, 0, 0.5], ["H", "2i", 0.3407, 0.0703, 0.347], ["P", "2i", 0.3255, 0.6411, 0.7674], ["O", "2i", 0.1211, 0.673, 0.8905], ["O", "2i", 0.139, 0.9594, 0.2746], ["O", "2i", 0.2611, 0.7902, 0.6047], ["O", "2i", 0.3034, 0.3319, 0.6611], ["O", "2i", 0.3562, 0.2392, 0.0724]], "relaxed_in": "r²SCAN", "starting_structure": "a measured one from the Crystallography Open Database"}, "values": {"infrared_active_lines": 27, "strongest_line_cm-1": 1076, "its_intensity_km_per_mol": 821, "total_intensity_km_per_mol": 6531, "highest_polar_longitudinal_frequency_cm-1": 3574, "lines": [{"frequency_cm-1": 142, "symmetry": "Ag", "relative_intensity": null, "raman_active": true, "kinetic_energy": "O 88%", "motion": "turns PO₄ groups"}, {"frequency_cm-1": 181, "symmetry": "Ag", "relative_intensity": null, "raman_active": true, "kinetic_energy": "O 73%, P 19%", "motion": "shifts PO₄ groups"}, {"frequency_cm-1": 196, "symmetry": "Au", "relative_intensity": 3, "raman_active": false, "kinetic_energy": "O 76%", "motion": "turns PO₄ groups"}, {"frequency_cm-1": 198, "symmetry": "Au", "relative_intensity": 0, "raman_active": false, "kinetic_energy": "O 81%", "motion": "turns PO₄ groups"}, {"frequency_cm-1": 204, "symmetry": "Ag", "relative_intensity": null, "raman_active": true, "kinetic_energy": "O 79%, P 19%", "motion": "shifts PO₄ groups"}, {"frequency_cm-1": 247, "symmetry": "Au", "relative_intensity": 11, "raman_active": false, "kinetic_energy": "Li 73%, Al 16%"}, {"frequency_cm-1": 259, "symmetry": "Ag", "relative_intensity": null, "raman_active": true, "kinetic_energy": "Li 85%"}, {"frequency_cm-1": 282, "symmetry": "Ag", "relative_intensity": null, "raman_active": true, "kinetic_energy": "O 94%", "motion": "turns PO₄ groups"}, {"frequency_cm-1": 295, "symmetry": "Au", "relative_intensity": 3, "raman_active": false, "kinetic_energy": "O 54%, Li 21%, Al 16%"}, {"frequency_cm-1": 299, "symmetry": "Ag", "relative_intensity": null, "raman_active": true, "kinetic_energy": "O 76%, P 18%"}, {"frequency_cm-1": 316, "symmetry": "Ag", "relative_intensity": null, "raman_active": true, "kinetic_energy": "O 69%, P 23%"}, {"frequency_cm-1": 323, "symmetry": "Au", "relative_intensity": 15, "raman_active": false, "kinetic_energy": "O 36%, Li 32%, Al 26%"}, {"frequency_cm-1": 326, "symmetry": "Au", "relative_intensity": 14, "raman_active": false, "kinetic_energy": "O 41%, Al 40%"}, {"frequency_cm-1": 329, "symmetry": "Ag", "relative_intensity": null, "raman_active": true, "kinetic_energy": "O 63%, Li 27%"}, {"frequency_cm-1": 357, "symmetry": "Au", "relative_intensity": 19, "raman_active": false, "kinetic_energy": "O 47%, Al 39%"}, {"frequency_cm-1": 361, "symmetry": "Au", "relative_intensity": 4, "raman_active": false, "kinetic_energy": "O 68%, Al 17%"}, {"frequency_cm-1": 375, "symmetry": "Au", "relative_intensity": 32, "raman_active": false, "kinetic_energy": "Al 63%, O 24%"}, {"frequency_cm-1": 398, "symmetry": "Au", "relative_intensity": 15, "raman_active": false, "kinetic_energy": "O 64%, Al 28%"}, {"frequency_cm-1": 402, "symmetry": "Ag", "relative_intensity": null, "raman_active": true, "kinetic_energy": "O 49%, Li 47%"}, {"frequency_cm-1": 414, "symmetry": "Au", "relative_intensity": 28, "raman_active": false, "kinetic_energy": "O 52%, Al 36%"}, {"frequency_cm-1": 418, "symmetry": "Ag", "relative_intensity": null, "raman_active": true, "kinetic_energy": "O 67%, Li 25%"}, {"frequency_cm-1": 426, "symmetry": "Ag", "relative_intensity": null, "raman_active": true, "kinetic_energy": "O 93%", "motion": "bends PO₄ groups"}, {"frequency_cm-1": 452, "symmetry": "Au", "relative_intensity": 69, "raman_active": false, "kinetic_energy": "Al 45%, O 41%"}, {"frequency_cm-1": 468, "symmetry": "Au", "relative_intensity": 61, "raman_active": false, "kinetic_energy": "O 62%, Al 27%"}, {"frequency_cm-1": 478, "symmetry": "Ag", "relative_intensity": null, "raman_active": true, "kinetic_energy": "Li 49%, O 48%"}, {"frequency_cm-1": 493, "symmetry": "Ag", "relative_intensity": null, "raman_active": true, "kinetic_energy": "O 80%, Li 19%", "motion": "bends PO₄ groups"}, {"frequency_cm-1": 497, "symmetry": "Au", "relative_intensity": 19, "raman_active": false, "kinetic_energy": "Li 51%, Al 25%, O 21%"}, {"frequency_cm-1": 524, "symmetry": "Au", "relative_intensity": 5, "raman_active": false, "kinetic_energy": "O 90%", "motion": "bends PO₄ groups"}, {"frequency_cm-1": 545, "symmetry": "Ag", "relative_intensity": null, "raman_active": true, "kinetic_energy": "O 89%", "motion": "shifts OH groups"}, {"frequency_cm-1": 582, "symmetry": "Au", "relative_intensity": 15, "raman_active": false, "kinetic_energy": "Al 52%, O 35%", "motion": "stretches Al–O"}, {"frequency_cm-1": 594, "symmetry": "Au", "relative_intensity": 15, "raman_active": false, "kinetic_energy": "O 51%, Al 22%, P 19%", "motion": "stretches Al–O"}, {"frequency_cm-1": 596, "symmetry": "Ag", "relative_intensity": null, "raman_active": true, "kinetic_energy": "O 77%, P 20%", "motion": "bends PO₄ groups"}, {"frequency_cm-1": 602, "symmetry": "Au", "relative_intensity": 24, "raman_active": false, "kinetic_energy": "O 73%, Al 22%", "motion": "shifts OH groups"}, {"frequency_cm-1": 622, "symmetry": "Ag", "relative_intensity": null, "raman_active": true, "kinetic_energy": "O 73%, P 24%", "motion": "bends PO₄ groups"}, {"frequency_cm-1": 627, "symmetry": "Au", "relative_intensity": 5, "raman_active": false, "kinetic_energy": "O 62%, P 21%, Al 15%", "motion": "bends PO₄ groups"}, {"frequency_cm-1": 642, "symmetry": "Ag", "relative_intensity": null, "raman_active": true, "kinetic_energy": "O 74%, P 22%", "motion": "bends PO₄ groups"}, {"frequency_cm-1": 659, "symmetry": "Au", "relative_intensity": 0, "raman_active": false, "kinetic_energy": "O 54%, P 20%, Al 19%", "motion": "bends PO₄ groups"}, {"frequency_cm-1": 810, "symmetry": "Au", "relative_intensity": 37, "raman_active": false, "kinetic_energy": "H 85%", "motion": "turns OH groups"}, {"frequency_cm-1": 814, "symmetry": "Ag", "relative_intensity": null, "raman_active": true, "kinetic_energy": "H 88%", "motion": "turns OH groups"}, {"frequency_cm-1": 999, "symmetry": "Au", "relative_intensity": 53, "raman_active": false, "kinetic_energy": "O 78%, P 18%", "motion": "stretches P–O"}, {"frequency_cm-1": 1002, "symmetry": "Ag", "relative_intensity": null, "raman_active": true, "kinetic_energy": "O 77%, P 21%", "motion": "stretches P–O"}, {"frequency_cm-1": 1045, "symmetry": "Ag", "relative_intensity": null, "raman_active": true, "kinetic_energy": "O 72%, P 26%", "motion": "stretches P–O"}, {"frequency_cm-1": 1054, "symmetry": "Ag", "relative_intensity": null, "raman_active": true, "kinetic_energy": "O 64%, P 34%", "motion": "stretches P–O antisymmetrically"}, {"frequency_cm-1": 1057, "symmetry": "Au", "relative_intensity": 60, "raman_active": false, "kinetic_energy": "O 70%, P 24%", "motion": "stretches P–O"}, {"frequency_cm-1": 1076, "symmetry": "Au", "relative_intensity": 100, "raman_active": false, "kinetic_energy": "O 60%, P 38%", "motion": "stretches P–O antisymmetrically"}, {"frequency_cm-1": 1088, "symmetry": "Au", "relative_intensity": 82, "raman_active": false, "kinetic_energy": "O 64%, P 35%", "motion": "stretches P–O antisymmetrically"}, {"frequency_cm-1": 1111, "symmetry": "Ag", "relative_intensity": null, "raman_active": true, "kinetic_energy": "O 52%, P 32%, H 16%", "motion": "stretches P–O antisymmetrically"}, {"frequency_cm-1": 1182, "symmetry": "Au", "relative_intensity": 19, "raman_active": false, "kinetic_energy": "H 86%", "motion": "turns OH groups"}, {"frequency_cm-1": 1195, "symmetry": "Ag", "relative_intensity": null, "raman_active": true, "kinetic_energy": "H 76%, O 17%", "motion": "turns OH groups"}, {"frequency_cm-1": 3543, "symmetry": "Ag", "relative_intensity": null, "raman_active": true, "kinetic_energy": "H 94%", "motion": "stretches O–H"}, {"frequency_cm-1": 3550, "symmetry": "Au", "relative_intensity": 86, "raman_active": false, "kinetic_energy": "H 94%", "motion": "stretches O–H"}]}, "ground_state": {"method": "r²SCAN", "program": "dft", "energy_above_hull_meV_per_atom": 0, "magnetic_order": "none"}, "notes_on_the_results": {"notes": ["The second strongest line, at 3550 cm⁻¹, is 86% as strong as the strongest, so a small error could make them change places.", "The Born charges, as means over directions and each element's atoms, are 1.09 for Li, 3.18 for Al, 0.55 for H, 3.44 for P and −1.65 for O. A line's dipole needn't follow from the mean Born charges, since their principal values run from −2.61 to −1.11 for O."]}, "run_times": {"this_property": ["r²SCAN DFPT Γ-point phonons, permittivity and Born charges with their ground state (18 atoms, 72 k-points, further k-points of its own for the field's response): 22 s on 16 vCPUs (AMD EPYC)."]}}